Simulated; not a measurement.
{"formula": "La2NiRh4Sn3", "space_group": "P-4m2", "property": "electric field gradients and quadrupole couplings", "method": {"name": "r²SCAN", "program": "our DFT code", "known_error": "In our tests on 74 crystals, none a known magnet or with a U, 83 quadrupole couplings lay typically 10% from the measured ones, but small ones can be far off, and in four salts with nearly degenerate d orbitals Fe's Mössbauer splittings were mostly 1.6 to 3 times too large."}, "notes": ["The gradients are for atoms at rest. Vzz is the tensor's principal value of largest size. A coupling is the size of eQVzz/h, for the isotope's tabulated quadrupole moment Q (Stone, IAEA, INDC(NDS)-0833, 2021). A site's number counts its element's sites in the structure's order.", "Spin–orbit coupling is left out, which can move the gradients at and beside Sn. In our tests it moved some heavy elements' by next to nothing, and Bi's in Bi₂Se₃ by over half.", "The gradient at Ni is less sure than the known error says. In our repeats of gradients over 0.3 × 10²¹ V/m² that passed our other checks, our DFT code's and VASP's sizes differed by over a quarter at 17 of 48 sites of Ni and 12 of 44 of Ir, against 4% of all others.", "The gradients are those of the magnetic state, whose order, uneven filling of the orbitals or slight distortion can give a site a gradient or an asymmetry that the structure's symmetry forbids. Where it makes a site's atoms differ, the largest is given. An NQR line leaves out the hyperfine field of that order, which would split it.", "The remaining notes are on the crystal's structure and ground state.", "r²SCAN can give a metal moments that are too large, or that the real one lacks, and can choose the wrong order."], "caution": "Some of these results are doubtful; see the notes after them.", "values": {"sites": {"La": {"Vzz_1e21_V_per_m2": 2.78, "asymmetry": 0.19, "Vzz_axis": "along c", "isotope": "139La", "quadrupole_coupling_size_MHz": 13.9, "highest_NQR_line_MHz": 2.96}, "Ni": {"Vzz_1e21_V_per_m2": -0.08, "asymmetry": 0.0, "isotope": "61Ni", "quadrupole_coupling_size_MHz": 0.32, "highest_NQR_line_MHz": 0.16}, "Rh1": {"Vzz_1e21_V_per_m2": 2.38, "asymmetry": 0.0}, "Rh2": {"Vzz_1e21_V_per_m2": 2.54, "asymmetry": 0.0}, "Rh3": {"Vzz_1e21_V_per_m2": -4.16, "asymmetry": 0.9}, "Sn1": {"Vzz_1e21_V_per_m2": -8.01, "asymmetry": 0.0}, "Sn2": {"Vzz_1e21_V_per_m2": -6.52, "asymmetry": 0.14}}}, "structure": {"cell": {"a": 4.363, "c": 10.894}, "sites": [["La", "2g", 0, 0.5, 0.2398], ["Ni", "1a", 0, 0, 0], ["Rh", "1c", 0.5, 0.5, 0.5], ["Rh", "1d", 0, 0, 0.5], ["Rh", "2g", 0, 0.5, 0.8709], ["Sn", "1b", 0.5, 0.5, 0], ["Sn", "2g", 0, 0.5, 0.6305]], "relaxed_in": "r²SCAN", "starting_structure": "a calculated one from the Alexandria database"}, "ground_state": {"method": "r²SCAN", "program": "our DFT code", "energy_above_hull_meV_per_atom": 77, "magnetic_order": "ferromagnetic", "kind_of_order_is_decided_in_this_method": false}, "notes_on_the_results": {"notes": ["At Ni, Rh1, Rh2, Rh3, Sn1 and Sn2, a coarser mesh of k-points may change the gradient by up to a quarter, or by 0.04 × 10²¹ V/m² where it is small.", "Where the asymmetry is near 1, Vzz's sign and axis say little.", "The remaining notes are on the crystal's structure and ground state.", "The magnetic order is undecided, since the lowest states are too close to rank with confidence."]}, "run_times": {"this_property": ["Our DFT code, r²SCAN single point with electric field gradients, 2 runs (10 atoms, spin-polarised): 48 s (968 k-points) and 1.8 min (1,960 k-points) on 16 vCPUs (AMD EPYC)."]}}